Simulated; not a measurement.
{"formula": "La2O2(SO4)", "space_group": "C2/c", "property": "point defect", "of": {"defect": "F on O's site", "site": ["O", "8f", 0.2473, 0.4869, 0.6236]}, "method": {"name": "r²SCAN supercell at one k-point, searched from several starting structures in PBEsol, corrected for its size, and set against HSE06's band edges", "program": "VASP 6.6.1, with our DFT code for the band edges and the permittivity, and pydefect 0.10.1 for the correction", "known_error": "Twenty donors' levels were 0.15 eV from measured ones on average, but the seven deeper than 0.1 eV were 0.4 off and the worst 1.4; formation energies were 0.5 eV off for Schottky and Frenkel pairs, nearly all in halides, and a like calculation of neutral oxygen vacancies was 0.8 eV off."}, "notes": ["The remaining notes are on the crystal's structure and ground state.", "The gap in r²SCAN is typically 20 to 30% too narrow, by our tests."], "caution": "Some of these results are doubtful; see the notes after them.", "structure": {"cell": {"a": 14.409, "b": 4.288, "c": 8.389, "beta": 107.05}, "sites": [["La", "8f", 0.1673, 0.0057, 0.0836], ["S", "4e", 0, 0.442, 0.25], ["O", "8f", 0.001, 0.2387, 0.3941], ["O", "8f", 0.0888, 0.3657, 0.7931], ["O", "8f", 0.2473, 0.4869, 0.6236]], "relaxed_in": "r²SCAN", "starting_structure": "a calculated one from the Materials Project"}, "values": {"host_band_gap_eV": 6.79, "stable_charges": [1, 0, -1], "transition_levels": [{"charges": "+1/0", "above_valence_band_eV": 5.77, "below_conduction_band_eV": 1.02}, {"charges": "0/-1", "above_valence_band_eV": 6.26, "below_conduction_band_eV": 0.53}], "formation_energy_with_fermi_level_at_valence_band_top_eV": {"+1": -2.77, "0": 3.0, "-1": 9.26}, "formation_energy_with_fermi_level_in_mid_gap_eV": 0.63, "growth_for_these_energies": {"favours_the_defect": "most", "chemical_potentials_from_elements_at_0_K_eV": {"F": -3.77, "O": -2.19}, "in_equilibrium_with": ["elemental S", "solid LaF₃ from the Materials Project"]}, "unpaired_electrons": {"+1": 0, "0": 1, "-1": 0}, "capture_of_a_carrier": {"charge_before": 0, "captures": "hole", "zero_phonon_line_eV": 5.77, "relaxation_energy_eV": 1.07, "mean_phonon_energy_meV": 48, "huang_rhys_factor": 22.2, "classical_barrier_to_nonradiative_capture_eV": 5.17, "emission_peak_if_radiative_eV": 4.7, "emission_width_at_300_K_eV": 0.63}}, "ground_state": {"method": "r²SCAN", "program": "our DFT code", "energy_above_hull_meV_per_atom": 0, "magnetic_order": "none"}, "notes_on_the_results": {"notes": ["Charges from +1 to −1 were calculated, in a supercell of 72 atoms whose images lie 9.6 Å apart. There, at one mean-value k-point, away from Γ, VASP relaxed 13 defect structures with PBEsol, and then, with r²SCAN, the best at each charge that the defect held. A relaxation stops, often at its first step in the second functional, once it is predicted to gain under 4 meV more in the first or 8 meV in the second, and that gain is counted. One that runs out of steps may have up to 50 meV left. The size correction (after Kumagai and Oba) uses a static permittivity of 10.3 to 17.3 by axis. Of three sites it is on the one that is lowest at a charge of +1, by 2.21 and 2.23 eV in PBEsol. Its other charges were started only there, and on another site its levels may differ.", "Aligned by the mean electrostatic potential, HSE06's valence-band top lies 0.68 eV below r²SCAN's, and its conduction-band bottom 0.79 eV above r²SCAN's, whose gap is 5.33 eV with the supercell's settings. Unless it is said below, a deep level stays put while those edges move, so its depth changes by that edge's shift.", "At a charge of +1, it has 4 La at 2.51 to 2.54 Å and 7 O at 2.74 to 3.06 Å, where O had 4 La at 2.38 to 2.44 Å and 7 O at 2.78 to 3.10 Å. At a charge of 0, with one unpaired electron and 68% of the atoms' spin on two La, it has 4 La at 2.36 to 2.62 Å and 3 O at 2.84 to 2.96 Å, where O had 4 La at 2.38 to 2.44 Å and 1 O at 2.78 Å, and lies 0.4 Å off the site. At a charge of −1, it has 4 La at 2.29 to 2.67 Å and 2 O at 2.77 to 2.80 Å, where O had 4 La at 2.38 to 2.44 Å and 1 O at 2.78 Å (of which 1 O is now 3.08 Å away), and lies 0.6 Å off the site.", "At a charge of 0 the defect can capture a hole from the valence-band top, which frees 5.77 eV. The atoms then move, by 3.6 amu^½ Å in mass-weighted distance, and give 1.07 eV to phonons, so the emission peaks at 4.70 eV. Of that relaxation, 0.39 eV is the correction for the cell's size, mostly for the ions' polarisation beyond it. The motion and its forces are only those within the cell. By the forces that set off that motion, the phonons' mean energy is 48 meV, and so the Huang–Rhys factor is 22. That makes the band 0.53 eV wide at half its height in the cold, and 0.63 eV at 300 K. The two states' parabolas cross 5.2 eV up, which is the classical barrier to capture without light. Any error in HSE06's gap passes into these energies. Stiff modes rule the phonons' mean energy, so the Huang–Rhys factor is a lower bound. The hole is taken from its band's edge, though by this method it first traps itself in this crystal, by 0.76 eV, which would lower the zero-phonon line by as much. In our tests in GaN, this method's emission peaks were 0.15 to 0.9 eV too low.", "Much of the conduction-band bottom lies on La, whose 4f levels r²SCAN misplaces, so the defect's levels are less sure than usual.", "F₂ and O₂ are taken as no richer than at 1000 K and 1 bar, and all else is at 0 K. With the Fermi level less than 2.77 eV above the valence-band top its energy is below zero, so it would form until it had pushed the Fermi level back.", "The level (0/−1) lies inside r²SCAN's own conduction band, and would leave the gap if it moved with that edge to HSE06's. Only the nearest neighbours are listed, so longer bonds may be left out. HSE06 often makes so wide a gap too narrow, by a few tenths of an eV or, in the widest, by over 2 eV, so levels may lie further from one edge or both than is given, and one just inside the true gap may be missed. The edges' error also passes into the formation energies of charged states, and of those with a shallow or localised carrier."]}, "run_times": {"this_property": ["Our DFT code, r²SCAN single point (18 atoms, 36 k-points): 9 s on 4 vCPUs (AMD EPYC).", "Our DFT code, HSE06 single point with band energies (18 atoms, 30 k-points, bands at 3 k-points): 90 s on 16 vCPUs (AMD EPYC).", "Our DFT code, r²SCAN single point with band energies (18 atoms, 80 k-points, bands at 4 k-points): 16 s on 4 vCPUs (AMD EPYC).", "Our DFT code, r²SCAN DFPT Γ-point phonons, permittivity and Born charges with their ground state (18 atoms, 36 k-points, further k-points of its own for the field's response): 34 s on 16 vCPUs (AMD EPYC).", "pydefect, finite-size charge corrections, 14 runs: 2 to 3 s each on 4 vCPUs, summing to 40 s.", "Its runs, timed or not, include those on the perfect crystal, and any on an element, but not those behind its hull of competing phases."]}}